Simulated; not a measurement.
{"formula": "C4H16Fe3N4Se4", "space_group": "C2/c", "property": "band gap", "method": {"name": "HSE06, without phonons or spin–orbit coupling", "program": "dft", "known_error": "In our tests on 44 magnetic insulators of 3d metals, HSE06 missed the measured gap, mostly an edge of absorption, by 0.7 eV on average, and was usually too wide."}, "notes": ["Whether the gap is direct is judged in the zone of the magnetic cell, which is twice as large as the crystal's primitive cell and folds its bands.", "HSE06 can open a false gap in a magnetic chalcogenide, pnictide or intermetallic compound of V, Cr, Fe, Co or Ni that is really a metal, or make a real gap far too wide: in one of our tests three times the measured one.", "The remaining notes are on the crystal's structure and ground state.", "r²SCAN+rVV10 can choose the wrong magnetic order, or give one to a crystal that really has none."], "values": {"band_gap_eV": 2.21, "gap_type": "indirect", "least_direct_gap_eV": 2.25}, "structure": {"cell": {"a": 16.999, "b": 7.831, "c": 11.657, "beta": 121.47}, "sites": [["N", "8f", 0.1478, 0.0543, 0.953], ["N", "8f", 0.2428, 0.1332, 0.8235], ["H", "8f", 0.0677, 0.0751, 0.7437], ["H", "8f", 0.0812, 0.1386, 0.3024], ["H", "8f", 0.0933, 0.1032, 0.9567], ["H", "8f", 0.1748, 0.0864, 0.2014], ["H", "8f", 0.1734, 0.043, 0.5208], ["H", "8f", 0.2018, 0.2091, 0.7427], ["H", "8f", 0.1951, 0.378, 0.1694], ["H", "8f", 0.2485, 0.1231, 0.3769], ["Fe", "4c", 0.25, 0.25, 0], ["Fe", "8f", 0.0016, 0.4863, 0.6242], ["C", "8f", 0.116, 0.016, 0.3182], ["C", "8f", 0.1981, 0.035, 0.3014], ["Se", "8f", 0.0128, 0.2633, 0.498], ["Se", "8f", 0.1288, 0.4825, 0.8473]], "relaxed_in": "r²SCAN+rVV10", "starting_structure": "a measured one from the Crystallography Open Database"}, "ground_state": {"method": "r²SCAN+rVV10", "program": "dft", "energy_above_hull_meV_per_atom": 52, "band_gap_eV": 0.67, "magnetic_order": "antiferromagnetic"}, "run_times": {"this_property": ["HSE06 single point with band energies (124 atoms, 4 k-points, bands at 1 k-point, spin-polarised): 2.0 min on 32 vCPUs (AMD EPYC)."]}}